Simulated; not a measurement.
{"material": "amorphous SiO₂/largely crystalline HfO₂ with an oxide layer of Sc, at 10.9×10¹⁴ cations/cm²", "family": "thinner and thicker dipole layers between amorphous silica and largely crystalline hafnia", "design": {"dopant": "Sc", "codopant": null, "share": 50, "cations": 12}, "added_cations_1e14_per_cm2": {"Sc": 10.88}, "method": "Learned potentials made this structure. NEP89 quenched the two films, and PET-MAD relaxed them, and then, with every mass set to 25 u, melted the middle of the stack at 5000 K, held it at 3200 K for 4.5 ps, cooled it to 1400 K in 9 ps and then to 100 K, and relaxed it. r²SCAN at 500 eV (PAW, Γ point, dipole correction) then relaxed it for up to 12 steps, towards 0.12 eV/Å. Atoms tagged 0 stayed where the potentials put them, and those tagged 2 moved as one body. The undoped stacks' and crystalline oxides' values were calculated beforehand in the DFT code, with the same PAW files. A threshold shift is the vacuum step of a blank, which is the same stack with a layer of HfO₂, less this stack's. The blank's layer has as many cations as this one. What HSE06 adds to the blank is taken from a blank with eight. No cell was tested for whether bonds still join the silica to the hafnia.", "check_against_measurements": "At this dose the method failed its check. With La, Al and Y, mean shifts from the blank were 0.37 V off, where predicting no shift gives 0.29, though the three came out in the measured order. From the stack with no layer, which wasn't the check's zero, they were 0.20 V off. The measured values were interpolated or scaled from other doses, and the other elements and quantities are unchecked at this one. Measured with Sc alone, in other stacks: −0.05 V for a whole film of its oxide, with fixed charge taken out (Adachi et al., ECS Transactions 11(4), 157, 2007).", "limits": "There is no silicon channel, gate metal or fixed charge, and the layer was put at the interface by hand. The potentials have no explicit long-range electrostatics. PET-MAD's energies favour large dipoles more than r²SCAN's do, so it probably exaggerates differences between layers. The slab's free faces can set its gap. The melt's height is fixed by an assumed volume for each oxide, which the added thickness mostly repeats.", "note": "This is one small glass. Its step scatters from glass to glass by 0.6 to 1.2 V, depending on the layer, so only the mean of many is a prediction. A state's shares are as the DFT code divides it among the atoms, and another division would give other shares.", "zero_of_the_shifts": "The blank only adds HfO₂ to HfO₂, which should shift nothing, yet its vacuum step lies 0.41 ± 0.05 V from that of the stack with no layer, for an unknown cause. So the zero of these shifts is unsure by about that much, and those from the blank were mostly more negative than the measured ones. This layer's mean shift is negative from the blank and positive from the stack with no layer, so the calculation doesn't show which way it moves a threshold.", "threshold_shift_of_all_cells_V": {"mean": -0.152, "standard_error": 0.078, "cells": 127, "mean_from_the_stack_with_no_layer": 0.263}, "r2SCAN": {"vacuum_step_hafnia_less_silica_eV": -0.911, "slab_gap_eV": 3.953, "highest_filled_state_shares": {"O": 0.94, "Si": 0.02, "Hf": 0.0, "Sc": 0.04}, "lowest_empty_state_shares": {"O": 0.4, "Si": 0.0, "Hf": 0.6, "Sc": 0.0}, "threshold_shift_V": -0.638, "largest_force_left_eV_per_angstrom": 0.119, "dopants": {"Sc": {"effective_coordination_number": 4.8, "oxygen_bond_angstrom": 2.066, "share_of_its_oxygens_on_Si": 0.49, "share_of_its_oxygens_on_Hf": 0.46}}, "Si_O_Si_bridges": 38, "oxygens_on_one_Si": 20, "O_O_bonds": 0}, "structure_from_the_learned_potentials": {"cell_angstrom": [10.5, 10.5, 30.0], "elements": "O Si O Si O O O Si O O Si Si O O Si Si O Si O Si O O O O O O Si O O Si Si O Si O O O O O O O O O Si O Si Si Si Si O O O O O O O O Si Si O O O O Si Si O O Si O O O O Si O O Hf O Hf O O O O O O O Hf Hf O Hf O O O O O O O O O O O Hf O Hf O O O Hf Hf O Hf O Hf O O O O Hf O O O O O Hf Hf Hf O Hf O Hf O O O O O Hf Hf O Hf Hf Hf O Hf O Hf O O O Sc O O Sc O O O Sc Sc Sc Sc O O O Sc O Sc Sc O O O Sc O Sc O O Sc O", "tags": "100110101110011100010110001110011100100000011001011110001000101100111110121121111111111222122111222222212111222122212121222111112221211222211122111111111111111111111111111111", "positions_angstrom": [[10.082, 8.719, 15.343], [8.084, 5.656, 6.641], [2.458, 1.23, 7.838], [0.697, 1.081, 12.244], [4.098, 6.057, 9.92], [4.621, 7.228, 5.546], [2.36, 3.039, 9.894], [8.967, 0.831, 7.226], [4.432, 8.517, 14.139], [7.526, 9.11, 12.205], [2.706, 3.164, 11.471], [7.81, 8.662, 6.843], [7.625, 8.585, 8.476], [4.039, 6.941, 12.312], [3.133, 6.186, 11.216], [6.206, 8.827, 9.272], [8.011, 5.58, 8.27], [2.859, 3.557, 5.808], [8.404, 7.239, 6.314], [3.6, 6.626, 17.734], [5.014, 1.647, 7.284], [8.39, 7.286, 10.455], [9.68, 1.482, 12.594], [6.356, 9.006, 6.211], [0.539, 3.223, 8.006], [4.599, 8.04, 8.01], [5.73, 2.523, 11.253], [6.554, 1.474, 12.104], [6.999, 6.075, 12.711], [5.016, 5.669, 5.96], [3.93, 6.607, 8.436], [9.599, 9.508, 10.764], [1.236, 7.391, 9.278], [2.674, 4.76, 11.789], [9.648, 1.973, 6.277], [4.716, 5.544, 7.538], [0.936, 0.73, 10.628], [10.43, 6.488, 8.994], [6.643, 5.344, 5.876], [5.637, 10.237, 8.8], [2.336, 6.854, 8.194], [2.965, 3.714, 7.42], [6.07, 1.26, 8.431], [6.291, 4.049, 11.374], [3.642, 7.074, 13.943], [10.417, 3.417, 6.487], [4.815, 8.59, 6.48], [8.809, 8.382, 11.602], [9.85, 0.458, 8.52], [8.753, 4.875, 10.745], [9.682, 7.669, 12.757], [1.654, 2.41, 12.414], [1.847, 7.091, 10.763], [3.967, 4.629, 5.214], [7.546, 1.38, 7.784], [0.984, 8.976, 9.085], [5.04, 1.978, 15.824], [3.644, 0.997, 6.695], [3.87, 9.921, 6.265], [9.304, 4.615, 6.256], [4.176, 2.563, 11.693], [1.226, 3.705, 5.505], [8.929, 6.043, 9.588], [7.641, 4.757, 11.956], [8.76, 9.914, 6.438], [3.258, 1.998, 5.449], [0.101, 10.192, 9.728], [5.714, 8.161, 10.561], [5.846, 2.216, 9.662], [3.35, 7.722, 19.095], [1.151, 10.325, 13.148], [2.073, 2.758, 8.372], [0.537, 1.752, 15.744], [3.255, 9.135, 22.965], [8.631, 3.756, 19.406], [8.488, 7.746, 20.995], [1.502, 8.021, 23.25], [8.532, 5.218, 20.896], [1.609, 2.447, 21.153], [3.114, 2.578, 18.948], [1.357, 10.477, 20.504], [10.216, 5.224, 18.986], [4.963, 2.501, 20.89], [3.445, 10.279, 19.066], [3.303, 1.227, 20.591], [3.094, 6.318, 20.707], [1.543, 7.795, 21.016], [10.253, 0.108, 24.353], [8.502, 4.205, 24.779], [5.0, 4.205, 24.786], [6.992, 8.197, 14.699], [8.504, 1.399, 24.728], [1.505, 9.459, 24.777], [4.951, 7.718, 21.167], [6.929, 2.396, 19.213], [1.399, 5.225, 21.06], [10.252, 9.135, 22.964], [8.501, 9.457, 24.779], [5.002, 6.648, 24.729], [3.254, 5.355, 24.355], [10.25, 1.358, 22.768], [3.255, 0.104, 24.356], [1.5, 6.649, 24.722], [8.51, 2.473, 21.151], [1.498, 1.401, 24.726], [10.246, 1.189, 20.737], [10.232, 6.541, 20.621], [8.578, 3.227, 17.409], [6.753, 0.106, 24.355], [3.255, 3.885, 22.964], [8.501, 2.77, 23.253], [8.657, 10.465, 20.444], [6.749, 3.886, 22.966], [3.254, 1.358, 22.773], [5.003, 9.456, 24.782], [1.961, 1.815, 17.095], [6.747, 6.609, 22.773], [10.334, 8.102, 19.058], [6.75, 9.137, 22.963], [5.042, 10.465, 21.018], [10.252, 6.607, 22.769], [8.501, 8.021, 23.253], [6.751, 5.354, 24.357], [1.641, 9.129, 19.096], [4.873, 5.2, 20.525], [8.34, 8.87, 18.913], [4.687, 5.363, 17.711], [5.006, 9.028, 19.583], [1.505, 4.207, 24.779], [3.254, 6.608, 22.772], [5.006, 1.399, 24.731], [6.569, 10.177, 18.975], [8.504, 6.646, 24.723], [5.157, 3.68, 19.029], [6.739, 6.249, 20.713], [10.254, 3.883, 22.964], [5.002, 8.018, 23.254], [1.504, 2.769, 23.252], [10.254, 5.355, 24.352], [3.451, 1.701, 15.864], [6.827, 1.008, 20.656], [4.491, 5.891, 14.619], [5.002, 2.768, 23.256], [6.751, 1.36, 22.771], [5.487, 2.685, 17.242], [8.154, 7.673, 17.25], [6.536, 6.35, 17.423], [6.605, 7.61, 19.237], [8.739, 10.441, 17.635], [6.094, 7.926, 12.687], [5.853, 0.534, 15.971], [8.488, 1.53, 15.408], [5.667, 2.867, 14.645], [7.968, 1.811, 13.406], [1.428, 3.87, 19.534], [8.651, 7.159, 15.326], [9.77, 3.382, 15.886], [8.056, 3.861, 13.269], [1.152, 10.448, 17.599], [2.554, 5.502, 18.836], [0.807, 5.708, 17.188], [10.331, 2.508, 19.28], [7.425, 1.483, 17.212], [0.706, 8.502, 13.693], [7.22, 5.585, 15.756], [10.0, 5.461, 15.763], [4.888, 7.777, 17.18], [9.981, 0.049, 16.093], [6.907, 4.946, 18.967], [6.129, 4.81, 14.358], [1.178, 3.713, 17.225], [2.07, 7.148, 14.015], [5.562, 9.019, 15.669], [2.335, 6.946, 16.792]]}, "structure_after_r2SCAN": {"cell_angstrom": [10.5, 10.5, 30.0], "elements": "O Si O Si O O O Si O O Si Si O O Si Si O Si O Si O O O O O O Si O O Si Si O Si O O O O O O O O O Si O Si Si Si Si O O O O O O O O Si Si O O O O Si Si O O Si O O O O Si O O Hf O Hf O O O O O O O Hf Hf O Hf O O O O O O O O O O O Hf O Hf O O O Hf Hf O Hf O Hf O O O O Hf O O O O O Hf Hf Hf O Hf O Hf O O O O O Hf Hf O Hf Hf Hf O Hf O Hf O O O Sc O O Sc O O O Sc Sc Sc Sc O O O Sc O Sc Sc O O O Sc O Sc O O Sc O", "tags": "100110101110011100010110001110011100100000011001011110001000101100111110121121111111111222122111222222212111222122212121222111112221211222211122111111111111111111111111111111", "positions_angstrom": [[10.354, 8.965, 15.199], [8.084, 5.656, 6.641], [2.458, 1.23, 7.838], [0.773, 1.128, 12.192], [4.103, 6.058, 9.916], [4.621, 7.228, 5.546], [2.42, 3.068, 9.877], [8.967, 0.831, 7.226], [4.531, 8.616, 14.054], [7.526, 9.154, 12.101], [2.778, 3.201, 11.45], [7.81, 8.662, 6.843], [7.625, 8.585, 8.476], [4.085, 6.97, 12.297], [3.161, 6.212, 11.223], [6.203, 8.826, 9.262], [8.011, 5.58, 8.27], [2.859, 3.557, 5.808], [8.404, 7.239, 6.314], [3.949, 6.951, 17.63], [5.014, 1.647, 7.284], [8.451, 7.302, 10.46], [9.762, 1.46, 12.602], [6.356, 9.006, 6.211], [0.539, 3.223, 8.006], [4.599, 8.04, 8.01], [5.809, 2.539, 11.27], [6.635, 1.511, 12.143], [7.084, 6.125, 12.642], [5.016, 5.669, 5.96], [3.93, 6.607, 8.436], [9.712, 9.503, 10.822], [1.238, 7.392, 9.276], [2.718, 4.787, 11.797], [9.648, 1.973, 6.277], [4.716, 5.544, 7.538], [0.964, 0.79, 10.566], [10.43, 6.488, 8.994], [6.643, 5.344, 5.876], [5.637, 10.237, 8.8], [2.336, 6.854, 8.194], [2.965, 3.714, 7.42], [6.07, 1.26, 8.431], [6.4, 4.054, 11.368], [3.757, 7.156, 13.942], [10.417, 3.417, 6.487], [4.815, 8.59, 6.48], [8.837, 8.404, 11.612], [9.85, 0.458, 8.52], [8.828, 4.881, 10.699], [9.671, 7.739, 12.843], [1.707, 2.459, 12.373], [1.858, 7.109, 10.77], [3.967, 4.629, 5.214], [7.546, 1.38, 7.784], [0.984, 8.976, 9.085], [5.378, 2.195, 15.746], [3.644, 0.997, 6.695], [3.87, 9.921, 6.265], [9.304, 4.615, 6.256], [4.247, 2.606, 11.692], [1.226, 3.705, 5.505], [8.944, 6.056, 9.57], [7.737, 4.792, 11.92], [8.76, 9.914, 6.438], [3.258, 1.998, 5.449], [0.128, 10.21, 9.722], [5.71, 8.122, 10.525], [5.886, 2.2, 9.681], [3.758, 8.065, 18.978], [1.334, 10.384, 13.046], [2.073, 2.758, 8.372], [0.858, 2.093, 15.586], [3.654, 9.507, 22.807], [9.025, 4.105, 19.24], [8.886, 8.11, 20.837], [1.902, 8.393, 23.093], [8.927, 5.585, 20.734], [1.998, 2.807, 21.0], [3.476, 2.919, 18.788], [1.742, 10.841, 20.304], [10.603, 5.566, 18.822], [5.333, 2.875, 20.738], [3.84, 10.618, 18.92], [3.684, 1.584, 20.428], [3.481, 6.674, 20.568], [1.943, 8.159, 20.871], [10.653, 0.48, 24.196], [8.902, 4.577, 24.622], [5.4, 4.577, 24.629], [7.133, 8.323, 14.617], [8.904, 1.772, 24.571], [1.905, 9.831, 24.62], [5.36, 8.091, 21.022], [7.312, 2.737, 19.082], [1.785, 5.577, 20.909], [10.652, 9.507, 22.806], [8.901, 9.829, 24.622], [5.402, 7.02, 24.572], [3.654, 5.727, 24.198], [10.65, 1.73, 22.611], [3.654, 0.476, 24.198], [1.899, 7.021, 24.565], [8.922, 2.845, 20.992], [1.898, 1.773, 24.568], [10.645, 1.549, 20.582], [10.627, 6.888, 20.461], [8.935, 3.504, 17.273], [7.153, 0.478, 24.198], [3.655, 4.257, 22.807], [8.901, 3.142, 23.096], [9.058, 10.828, 20.297], [7.148, 4.258, 22.808], [3.654, 1.73, 22.616], [5.403, 9.828, 24.625], [2.267, 2.166, 16.948], [7.147, 6.981, 22.616], [10.739, 8.428, 18.907], [7.15, 9.509, 22.806], [5.447, 10.835, 20.855], [10.652, 6.98, 22.612], [8.901, 8.393, 23.096], [7.151, 5.726, 24.2], [2.041, 9.471, 18.912], [5.259, 5.569, 20.375], [8.748, 9.176, 18.746], [5.051, 5.695, 17.588], [5.412, 9.391, 19.43], [1.905, 4.579, 24.622], [3.654, 6.98, 22.614], [5.406, 1.771, 24.574], [6.987, 10.537, 18.812], [8.904, 7.018, 24.566], [5.548, 4.015, 18.887], [7.126, 6.601, 20.562], [10.654, 4.255, 22.806], [5.402, 8.39, 23.097], [1.904, 3.142, 23.094], [10.653, 5.727, 24.195], [3.784, 1.983, 15.758], [7.243, 1.35, 20.512], [4.687, 6.03, 14.604], [5.402, 3.14, 23.098], [7.151, 1.732, 22.614], [5.843, 2.967, 17.115], [8.537, 7.96, 17.109], [6.892, 6.703, 17.291], [6.989, 7.959, 19.091], [9.184, 10.735, 17.503], [6.124, 7.954, 12.626], [6.163, 0.75, 15.897], [8.788, 1.76, 15.339], [6.029, 3.011, 14.525], [8.068, 1.955, 13.425], [1.811, 4.224, 19.367], [8.922, 7.405, 15.14], [10.063, 3.7, 15.72], [8.266, 3.982, 13.231], [1.539, 10.766, 17.416], [2.925, 5.872, 18.691], [1.15, 6.056, 16.997], [10.738, 2.848, 19.104], [7.792, 1.716, 17.144], [0.868, 8.572, 13.557], [7.543, 5.807, 15.667], [10.295, 5.762, 15.615], [5.235, 8.103, 17.069], [10.347, 0.341, 15.898], [7.29, 5.284, 18.821], [6.382, 4.999, 14.364], [1.54, 4.081, 17.063], [2.179, 7.186, 14.014], [5.74, 9.266, 15.496], [2.694, 7.349, 16.694]]}, "run_times": ["melt and quench of 2 cells with the learned potential PET-MAD, 64 runs (174 atoms): 2,165 to 7,647 s each on 4 vCPUs (AMD EPYC, Intel Xeon).", "r²SCAN relaxation, 128 runs (174 atoms): 92 to 1,336 s each on 16 vCPUs (AMD EPYC, Intel Xeon).", "HSE06 single point, 4 runs (174 atoms): 486 to 856 s each on 16 vCPUs (AMD EPYC, Intel Xeon)."]}